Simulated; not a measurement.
{"formula": "Sc2AlB6", "space_group": "Pbam", "property": "electric field gradients and quadrupole couplings", "method": {"name": "r²SCAN", "program": "dft", "known_error": "In our tests on 74 crystals, 83 quadrupole couplings of various elements lay typically 10% from the measured ones, and within 25% four times in five, though small ones can be far off."}, "notes": ["The gradients are for atoms at rest. Vzz is the tensor's principal value of largest size. A coupling is the size of eQVzz/h, for the isotope's tabulated quadrupole moment Q (Stone, IAEA, INDC(NDS)-0833, 2021). A site's number counts its element's sites in the structure's order."], "caution": "Some of these results are doubtful; see the notes after them.", "values": {"sites": {"Sc1": {"Vzz_1e21_V_per_m2": -0.82, "asymmetry": 0.12, "isotope": "45Sc", "quadrupole_coupling_size_MHz": 4.38, "highest_NQR_line_MHz": 0.936}, "Sc2": {"Vzz_1e21_V_per_m2": -1.22, "asymmetry": 0.28, "isotope": "45Sc", "quadrupole_coupling_size_MHz": 6.47, "highest_NQR_line_MHz": 1.38}, "Al": {"Vzz_1e21_V_per_m2": -1.35, "asymmetry": 0.23, "Vzz_axis": "at 51° to its shortest bond (to B)", "isotope": "27Al", "quadrupole_coupling_size_MHz": 4.8, "highest_NQR_line_MHz": 1.43}, "B1": {"Vzz_1e21_V_per_m2": 0.88, "asymmetry": 0.75, "isotope": "11B", "quadrupole_coupling_size_MHz": 0.862, "highest_NQR_line_MHz": 0.47}, "B2": {"Vzz_1e21_V_per_m2": 1.29, "asymmetry": 0.73, "isotope": "11B", "quadrupole_coupling_size_MHz": 1.27, "highest_NQR_line_MHz": 0.688}, "B3": {"Vzz_1e21_V_per_m2": -0.71, "asymmetry": 0.45, "isotope": "11B", "quadrupole_coupling_size_MHz": 0.694, "highest_NQR_line_MHz": 0.358}, "B4": {"Vzz_1e21_V_per_m2": 0.99, "asymmetry": 0.7, "isotope": "11B", "quadrupole_coupling_size_MHz": 0.968, "highest_NQR_line_MHz": 0.522}, "B5": {"Vzz_1e21_V_per_m2": 0.96, "asymmetry": 0.88, "isotope": "11B", "quadrupole_coupling_size_MHz": 0.94, "highest_NQR_line_MHz": 0.527}, "B6": {"Vzz_1e21_V_per_m2": 0.7, "asymmetry": 0.8, "isotope": "11B", "quadrupole_coupling_size_MHz": 0.682, "highest_NQR_line_MHz": 0.376}}}, "structure": {"cell": {"a": 8.929, "b": 11.215, "c": 3.42}, "sites": [["Sc", "4g", 0.0564, 0.1282, 0], ["Sc", "4g", 0.1805, 0.4131, 0], ["Al", "4g", 0.1409, 0.6801, 0], ["B", "4h", 0.022, 0.2883, 0.5], ["B", "4h", 0.0512, 0.5634, 0.5], ["B", "4h", 0.1002, 0.9723, 0.5], ["B", "4h", 0.1307, 0.8192, 0.5], ["B", "4h", 0.2023, 0.2383, 0.5], ["B", "4h", 0.2467, 0.078, 0.5]], "relaxed_in": "r²SCAN", "starting_structure": "a calculated one from the Open Quantum Materials Database"}, "ground_state": {"method": "r²SCAN", "program": "dft", "energy_above_hull_meV_per_atom": 0, "magnetic_order": "none"}, "notes_on_the_results": {"notes": ["By Löwdin's projections, Al's p orbital along the axis of Vzz holds 0.62 electrons, and the two across it 0.52 each on average. These counts move charge from anions to cations, so they compare only between sites with like neighbours, and to about 0.03 electron. In our tests an imbalance of under 0.2 electron followed the gradient poorly.", "At Sc1, Sc2, B1, B2, B3, B4, B5 and B6, a coarser mesh of k-points may change the gradient by up to a quarter, or by 0.04 × 10²¹ V/m² where it is small.", "Where the asymmetry is near 1, Vzz's sign and axis say little."]}, "run_times": {"this_property": ["r²SCAN single point with electric field gradients, 2 runs (36 atoms): 9 s (162 k-points) and 17 s (320 k-points) on 16 vCPUs (AMD EPYC).", "r²SCAN single point (36 atoms, 264 k-points): 23 s on 16 vCPUs (AMD EPYC).", "Together these used 13 vCPU-minutes."]}}